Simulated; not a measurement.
{"fragment": "SiH2CH3", "formula": "SiCH5", "face": "PtSi(011)", "about": "Part of a network of reactions for the thermal atomic layer deposition of PtSi on itself. The slab was cut from the crystal at rev-vdW-DF2's lattice (a = 5.657, b = 3.626, c = 5.967 Å), and is 8.2 Å thick, with its lowest 50% of atoms held and Si outermost. In rev-vdW-DF2 it had the lowest surface energy of 37 endings of 9 low-index faces that aren't polar, each in its smallest cell, at chemical potentials midway between those of the film's equilibria with its two neighbouring solids. In rev-vdW-DF2's tests of this slab with Cl, CO and an adatom, a finer k-mesh than the energies' moved an energy of adsorption by up to 0.02 eV (1.4%), and more held layers by 0.11 eV (9.7%), where the percentages are of those energies' mean size.", "method": "Plane-wave PAW DFT. rev-vdW-DF2 made the structures and vibrations, from starts that learned potentials proposed, and r²SCAN+rVV10, optB88-vdW and RPBE are single points on those structures. optB88-vdW is close kin to rev-vdW-DF2, so their agreement shows little, and RPBE has no dispersion, so it binds large fragments too weakly. A star marks what is adsorbed. Each fragment is alone in its cell on a clean face, where a film that grows is crowded and rough. Energies are electronic, with no zero-point energy unless they say so. The slab is Pt48Si48, with its lowest 48 atoms held, in a cell of 1.58 nm² by 25 Å, with a dipole correction. Its k-mesh is 2×2 shifted for structures and 2×2 shifted for energies, which are extrapolated from a Gaussian smearing of 0.2 eV. Each energy had a search for lower electronic states. rev-vdW-DF2's also tested for a magnet, and the other methods have spin only where it found one. Free molecules and solids were relaxed in rev-vdW-DF2 too, in cells and meshes of their own, and each method has one cutoff for them and the slab. Atoms count as bonded within 1.22 times the sum of their covalent radii plus 0.1 Å, and hollows of different stacking aren't told apart. Wavenumbers are with the slab held still, so by the reduced mass the stretch of a bond to one of its atoms is too low, by up to about half where that atom is much the lighter.", "search": "The learned potential PET-MAD relaxed 40 starts, which were made by docking it at random sites. It then tried 16 changes to the lowest. Another learned potential relaxed 96 more starts. DFT relaxed 5 of the proposed structures.", "known_errors": ["Against 9 binding energies of H, O and small molecules on Ru, Rh and Ir, derived from measurements, the mean absolute error was 0.33 eV (29% of the mean size) in rev-vdW-DF2, 0.49 (43%) in r²SCAN+rVV10, 0.33 (29%) in optB88-vdW and 0.29 (25%) in RPBE. In rev-vdW-DF2, all of them were too strong. RPBE's error is mostly that of NH₃ and two alkanes, which it binds too weakly or not at all. In rev-vdW-DF2, 7 differences between them of over 0.2 eV (0.61 on average) were 25% off, and 100% had the right sign. So rev-vdW-DF2 missed our pass mark (0.2 eV and 25%, with differences under 50% off and 85% right in sign). Trends between faces are barely tested. No measured case had a halogen, a precursor or a large ligand, or was on Mo or a compound.", "A random 75 early fragments were searched again, about three times as hard and from another seed. In rev-vdW-DF2 that found a state over 0.1 eV lower (3% of a mean formation energy) in 6 of them, by at most 0.8 eV. The larger ones among them had had about 50 to 65 starts on PET-MAD, where later ones have 112."], "first_starts_that_became_something_else_on_PET-MAD": {"SiHCH3* + H*": 1}, "formation_energy_eV": {"reaction": "CH4(g) + SiH4(g) → SiH2CH3* + 1.5 H2(g)", "rev-vdW-DF2": -0.77, "r²SCAN+rVV10": -0.92, "optB88-vdW": -0.8, "RPBE": -0.23, "range": "0.69 eV, 101% of their mean size (0.15 eV without RPBE)", "signs": "agree"}, "in_rev-vdW-DF2": {"bonded": "Si to 1 Si", "bonds_to_the_slab_Å": {"Si5–Si(s)": [2.35]}, "own_bonds_Å": {"C1–H2": 1.1, "C1–H3": 1.1, "C1–H4": 1.1, "C1–Si5": 1.88, "Si5–H6": 1.5, "Si5–H7": 1.5}, "bader_charge_e": 0.23, "bader_charges_e": {"C1": -0.72, "H2": 0.02, "H3": 0.02, "H4": 0.02, "Si5": 2.19, "H6": -0.65, "H7": -0.65}, "work_function_eV": {"clean": 5.07, "with_it": 4.89}, "largest_move_of_a_slab_atom_Å": 0.05, "wavenumbers_cm-1": "40 64 72 147 168 283 427 583 649 688 835 863 901 1234 1399 1400 2121 2133 2938 3019 3022", "poses_and_their_eV_above_it_on_the_structures_mesh": [["Si to 1 Si", 0.0], ["Si to 1 Si", 0.03]], "structure_Å": "C1 0.00 0.00 2.59; H2 -0.03 1.01 2.15; H3 -0.82 -0.58 2.14; H4 -0.17 0.08 3.67; Si5 1.66 -0.82 2.25; H6 1.71 -2.20 2.84; H7 2.78 -0.01 2.82; Si(s) 2.13 -1.07 -0.04"}, "run_times": ["a search for a fragment's poses with the learned potential PET-MAD (103 atoms): 236 s on 16 vCPUs (Intel Xeon).", "relaxations with a learned potential, and not DFT (103 atoms): 13 s on one shared H100.", "rev-vdW-DF2 relaxation of a slab, 6 runs (96 to 103 atoms): 43 to 879 s each on 16 vCPUs (AMD EPYC, Intel Xeon).", "rev-vdW-DF2 single point on a slab, with a search for lower electronic states, 3 runs (96 to 103 atoms): 25 to 295 s each on 16 vCPUs (AMD EPYC).", "r²SCAN+rVV10 single point on a slab, with a search for lower electronic states, 2 runs (96 to 103 atoms): 137 to 273 s each on 16 vCPUs (AMD EPYC, Intel Xeon).", "optB88-vdW single point on a slab, with a search for lower electronic states, 2 runs (96 to 103 atoms): 42 to 60 s each on 16 vCPUs (AMD EPYC).", "RPBE single point on a slab, with a search for lower electronic states, 2 runs (96 to 103 atoms): 25 to 36 s each on 16 vCPUs (AMD EPYC).", "rev-vdW-DF2 force constants of an adsorbate by finite differences in the DFT code, 2 runs (103 atoms): 396 to 758 s each on 16 vCPUs (AMD EPYC, Intel Xeon)."]}